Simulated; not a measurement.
{"series": "Exchange of X in InMe2X with HF, in the gas", "what_changes": "the ligand X", "about": "These values are gathered from the members' own records, and the series may have further members that aren't given here. A pair of members is compared in the methods that have both. The methods disagree on it if two put it in opposite orders, each by more than any stated margin, and it's otherwise too close to tell if one is within that margin. Signs are counted likewise. A percentage is null where the mean size is within the margin. Agreement between methods doesn't show that they're right.", "quantities": [{"quantity": "the reaction's enthalpy at 298 K, in kJ/mol", "methods_and_checks": ["Single points, in Gaussian bases, on PBE0-D3(BJ) structures, with shared vibrational and spin–orbit terms. CCSD(T) is in a triple-zeta basis, with MP2's correction to quadruple zeta. A member may never have been made. The check that follows covers only the members that are marked as within it. On 30 measured exchange enthalpies (nearly all the mean, per ligand, of replacing all of a centre's halides, methyls or hydrides with HF or water), ωB97M-V is off by a mean of 5 kJ/mol (11%), and passes the marks that were set beforehand."], "members": [{"member": "InMe3 (X = Me)", "ωB97M-V": -115.6, "PBE0-D3(BJ)": -111.9, "r²SCAN-D4": -127.7, "ωB97M(2)": -117.2, "CCSD(T)": -110.1}, {"member": "InMe2Cl (X = Cl)", "ωB97M-V": 47.1, "PBE0-D3(BJ)": 52.4, "r²SCAN-D4": 44.0, "ωB97M(2)": 46.7, "CCSD(T)": 50.6}, {"member": "InMe2(OiPr) (X = OiPr, isopropoxo)", "ωB97M-V": -45.1, "PBE0-D3(BJ)": -43.9, "r²SCAN-D4": -47.1, "ωB97M(2)": -41.1, "CCSD(T)": -35.0}, {"member": "InMe2(dmp) (X = dmp, 3-dimethylaminopropyl)", "ωB97M-V": -45.8, "PBE0-D3(BJ)": -47.3, "r²SCAN-D4": -59.1, "ωB97M(2)": -43.3, "CCSD(T)": -34.4}], "agreement": {"margin": 4.0, "all methods": {"on_each_member's_sign": {"agree": 4, "disagree": 0}, "on_each_pair's_order": {"agree": 5, "disagree": 0, "too_close_to_tell": 1}}, "PBE0-D3(BJ) against ωB97M-V": {"on_each_member's_sign": {"agree": 4, "disagree": 0}, "on_each_pair's_order": {"agree": 5, "disagree": 0, "too_close_to_tell": 1}, "mean_difference": 2.17, "mean_absolute_difference_as_percent_of_the_mean_size": 4.6, "mean_absolute_difference_in_changes_between_members_as_percent_of_their_mean_size": 4.7}, "r²SCAN-D4 against ωB97M-V": {"on_each_member's_sign": {"agree": 4, "disagree": 0}, "on_each_pair's_order": {"agree": 5, "disagree": 0, "too_close_to_tell": 1}, "mean_difference": -7.63, "mean_absolute_difference_as_percent_of_the_mean_size": 12.0, "mean_absolute_difference_in_changes_between_members_as_percent_of_their_mean_size": 8.8}, "ωB97M(2) against ωB97M-V": {"on_each_member's_sign": {"agree": 4, "disagree": 0}, "on_each_pair's_order": {"agree": 5, "disagree": 0, "too_close_to_tell": 1}, "mean_difference": 1.12, "mean_absolute_difference_as_percent_of_the_mean_size": 3.4, "mean_absolute_difference_in_changes_between_members_as_percent_of_their_mean_size": 4.0}, "CCSD(T) against ωB97M-V": {"on_each_member's_sign": {"agree": 4, "disagree": 0}, "on_each_pair's_order": {"agree": 5, "disagree": 0, "too_close_to_tell": 1}, "mean_difference": 7.62, "mean_absolute_difference_as_percent_of_the_mean_size": 12.0, "mean_absolute_difference_in_changes_between_members_as_percent_of_their_mean_size": 5.8}}}, {"quantity": "the saddle point's enthalpy over the separate reactants at 298 K, in kJ/mol", "methods_and_checks": ["Single points, in Gaussian bases, on PBE0-D3(BJ) structures, with shared vibrational and spin–orbit terms. CCSD(T) is in a triple-zeta basis, with MP2's correction to quadruple zeta. A member may never have been made. The check that follows covers only the members that are marked as within it. A check on 9 measured activation energies (of β-hydride elimination from alkyls of B, Al and Ga, and of the decay of SiH4, Si2H6 and GeH4) missed its marks, as only 5 gave a saddle in PBE0. With ωB97M-V added for such saddles, 9 of the same cases give one, and ωB97M-V is off by a mean of 10 kJ/mol (6.3%), and most on Si2H6, whose saddle lies under its products. Its changes between like molecules are 83% off, and too few are clear for a verdict. Any complex of the two reactants isn't calculated here. Where a Lewis acid meets a base such as NH3 or H2O, the barrier from their complex can be higher by 100 kJ/mol or more."], "members": [{"member": "InMe3 (X = Me)", "ωB97M-V": 1.2, "PBE0-D3(BJ)": -4.1, "r²SCAN-D4": -19.7, "ωB97M(2)": 4.9, "CCSD(T)": 10.3}, {"member": "InMe2(dmp) (X = dmp, 3-dimethylaminopropyl)", "ωB97M-V": 21.0, "PBE0-D3(BJ)": 15.7, "r²SCAN-D4": 0.8, "ωB97M(2)": 26.1, "CCSD(T)": 31.6}], "agreement": {"margin": 4.0, "all methods": {"on_each_member's_sign": {"agree": 0, "disagree": 1, "too_close_to_tell": 1}, "on_each_pair's_order": {"agree": 1, "disagree": 0}}, "PBE0-D3(BJ) against ωB97M-V": {"on_each_member's_sign": {"agree": 1, "disagree": 0, "too_close_to_tell": 1}, "on_each_pair's_order": {"agree": 1, "disagree": 0}, "mean_difference": -5.3, "mean_absolute_difference_as_percent_of_the_mean_size": 47.7, "mean_absolute_difference_in_changes_between_members_as_percent_of_their_mean_size": 0.0}, "r²SCAN-D4 against ωB97M-V": {"on_each_member's_sign": {"agree": 0, "disagree": 0, "too_close_to_tell": 2}, "on_each_pair's_order": {"agree": 1, "disagree": 0}, "mean_difference": -20.5, "mean_absolute_difference_as_percent_of_the_mean_size": 185.1, "mean_absolute_difference_in_changes_between_members_as_percent_of_their_mean_size": 3.5}, "ωB97M(2) against ωB97M-V": {"on_each_member's_sign": {"agree": 1, "disagree": 0, "too_close_to_tell": 1}, "on_each_pair's_order": {"agree": 1, "disagree": 0}, "mean_difference": 4.4, "mean_absolute_difference_as_percent_of_the_mean_size": 39.6, "mean_absolute_difference_in_changes_between_members_as_percent_of_their_mean_size": 7.1}, "CCSD(T) against ωB97M-V": {"on_each_member's_sign": {"agree": 1, "disagree": 0, "too_close_to_tell": 1}, "on_each_pair's_order": {"agree": 1, "disagree": 0}, "mean_difference": 9.85, "mean_absolute_difference_as_percent_of_the_mean_size": 88.7, "mean_absolute_difference_in_changes_between_members_as_percent_of_their_mean_size": 7.6}}}]}